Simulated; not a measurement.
{"formula": "CaGe2O5", "space_group": "P-1", "property": "point defect", "of": {"defect": "O vacancy", "site": ["O", "2i", 0.068, 0.9299, 0.2459]}, "method": {"name": "HSE06 supercell at one k-point, with the atoms held where r²SCAN left them after a search in PBEsol, and corrected for its size", "program": "VASP 6.6.1, with our DFT code for the band gap and the permittivities, and pydefect 0.10.1 for the correction", "known_error": "Seven anion vacancies' levels were 0.5 eV from measured ones on average."}, "notes": ["The remaining notes are on the crystal's structure and ground state.", "The gap in r²SCAN is typically 20 to 30% too narrow, by our tests."], "caution": "Some of these results are doubtful; see the notes after them.", "values": {"host_band_gap_eV": 4.62, "stable_charges": [2, 0, -2], "further_charges_may_be_stable": true, "transition_levels": [{"charges": "+2/0", "above_valence_band_eV": 3.02, "below_conduction_band_eV": 1.6}, {"charges": "0/-2", "above_valence_band_eV": 4.18, "below_conduction_band_eV": 0.44}]}, "structure": {"cell": {"a": 5.424, "b": 5.536, "c": 6.882, "alpha": 105.19, "beta": 101.96, "gamma": 106.73}, "sites": [["Ca", "2i", 0.3387, 0.6807, 0.2308], ["Ge", "1a", 0, 0, 0], ["Ge", "1b", 0, 0, 0.5], ["Ge", "2i", 0.3113, 0.6807, 0.7421], ["O", "2i", 0.068, 0.9299, 0.2459], ["O", "2i", 0.0787, 0.6851, 0.8849], ["O", "2i", 0.2597, 0.3571, 0.5812], ["O", "2i", 0.3, 0.8867, 0.589], ["O", "2i", 0.3777, 0.2346, 0.0656]], "relaxed_in": "r²SCAN", "starting_structure": "a measured one from the Crystallography Open Database"}, "ground_state": {"method": "r²SCAN", "program": "our DFT code", "energy_above_hull_meV_per_atom": 0, "magnetic_order": "none"}, "notes_on_the_results": {"notes": ["Charges from +2 to −2 were calculated, in a supercell of 80 atoms whose images lie 9.9 Å apart. There, at one mean-value k-point, away from Γ, VASP relaxed 15 defect structures with PBEsol, and then, with r²SCAN, the best at each charge that the defect held. A relaxation stops, often at its first step in the second functional, once it is predicted to gain under 4 meV more in the first or 8 meV in the second, and that gain is counted. One that runs out of steps may have up to 50 meV left. The size correction (after Kumagai and Oba) uses a static permittivity of 10.7 to 12.1 by axis. Of three sites it is on the one that is lowest at a charge of +2, by 0.14 and 1.40 eV in PBEsol. Its other charges were started only there, and on another site its levels may differ. Of the five sites that O has, only three were calculated.", "VASP then ran HSE06 on five of the defect's structures and on the perfect cell, with the atoms held. Those are the states that were stable in r²SCAN or might become so, and the hybrid hasn't tested any other charge. The valence-band top is the perfect cell's highest level, moved by r²SCAN's step from its k-point to the true top, and the gap of 4.6 eV is HSE06's by our DFT code.", "As the Fermi level rises through the gap, the defect's charge seems to go from +2 to 0, then −2. (+2/0) lies 3.02 eV above the valence-band top and 1.60 eV below the conduction-band bottom. It takes more than one electron at once (negative U), and there the charge +1 lies 0.14 eV higher. (0/−2) lies 4.18 eV above the valence-band top and 0.44 eV below the conduction-band bottom. It takes more than one electron at once, but there the charge −1 lies 0.02 eV higher, so near that a negative U isn't shown.", "Counting from the valence-band top, the study from r²SCAN's energies, in the same gap, has (+2/0) at 2.89 eV; (0/−1) at 4.17 eV; (−1/−2) at 4.24 eV.", "At a charge of +2, its 2 nearest Ge (at first 1.82 Å away) move about 0.25 Å outwards. At a charge of 0, its 2 nearest Ge (at first 1.82 Å away) move about 0.15 Å inwards. At a charge of −2, its 2 nearest Ge (at first 1.82 Å away) move about 0.1 Å inwards.", "The study in r²SCAN has these doubts, which the hybrid hasn't tested. A separate search, for the crystal's neutral vacancies, which our DFT code relaxed from a learned potential's guesses, found this defect lower, with a formation energy at the valence-band top of 1.05 eV at a charge of 0, though perhaps on another site. So a stable charge or a level may be missing or wrong here.", "HSE06 often makes so wide a gap too narrow, by a few tenths of an eV or, in the widest, by over 2 eV, so levels may lie further from one edge or both than is given, and one just inside the true gap may be missed.", "Another form of this crystal is 2 meV per atom lower, so this one may be unstable to a distortion that this supercell can't hold."]}, "run_times": {"this_property": ["Our DFT code, r²SCAN single point (16 atoms, 60 k-points): 7 s on 4 vCPUs (AMD EPYC).", "Our DFT code, HSE06 single point with band energies (16 atoms, 36 k-points, bands at 1 k-point): 27 s on 16 vCPUs (AMD EPYC).", "Our DFT code, r²SCAN single point with band energies (16 atoms, 120 k-points, bands at 4 k-points): 8 s on 16 vCPUs (AMD EPYC).", "Our DFT code, r²SCAN DFPT Γ-point phonons, permittivity and Born charges with their ground state (16 atoms, 60 k-points, 60-point k-mesh for the density and further k-points of its own for the field's response): 38 s on 16 vCPUs (AMD EPYC).", "pydefect, finite-size charge corrections, 20 runs: 2 to 3 s each on 4 vCPUs, summing to 45 s.", "Its runs, timed or not, include those on the perfect crystal, and the semilocal search for the defect's structures."]}}